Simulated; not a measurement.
{"formula": "Tl3AsS4", "space_group": "Pnma", "property": "a calculation that gave no result", "of": "a U for most anions' p and metals' d shells, and the gap", "method": {"name": "ACBN0, starting from the crystal as relaxed in r²SCAN+rVV10", "program": "Octopus 16.4", "in_general": "ACBN0 gives most anions' p shells and most metals' filled or filling d shells a U, from their Hartree–Fock energy, self-consistently in PBEsol without spin–orbit coupling. Its orbitals aren't orthogonalised, which can change gaps by 1 eV. A magnet starts from its ground state's order, and its orbitals' states aren't searched. On 67 crystals, four magnetic, our tests missed measured gaps by 0.5 eV on average, and by up to 2.4. Our own scripts read the gaps from them."}, "notes": ["Its times may leave out other runs that it had begun."], "structure": {"cell": {"a": 8.889, "b": 10.781, "c": 9.083}, "sites": [["Tl", "4c", 0.1121, 0.25, 0.1098], ["Tl", "8d", 0.0633, 0.5485, 0.3045], ["As", "4c", 0.2187, 0.25, 0.5271], ["S", "4c", 0.1936, 0.25, 0.7674], ["S", "4c", 0.494, 0.25, 0.0674], ["S", "8d", 0.1565, 0.5854, 0.9644]], "relaxed_in": "r²SCAN+rVV10", "starting_structure": "a measured one from the Crystallography Open Database"}, "notes_on_the_results": {"notes": ["The calculation was stopped at our limit on time or memory, which doesn't show that ACBN0 fails here."]}, "run_times": {"this_calculation": ["Octopus, PBEsol ACBN0 self-consistent DFT+U ground state, unfinished (32 atoms, 2×2×2 k-mesh, 52×54×64 real-space grid): 5.8 h on 32 vCPUs (Intel Xeon)."]}}